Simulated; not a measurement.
{"formula": "TbIr2Si2", "space_group": "I4/mmm", "property": "electric field gradients and quadrupole couplings", "method": {"name": "r²SCAN", "program": "our DFT code", "known_error": "In our tests on 74 crystals, 83 quadrupole couplings of various elements lay typically 10% from the measured ones, and within 25% four times in five, though small ones can be far off."}, "notes": ["Spin–orbit coupling is left out, which can move the gradients at and beside Ir. In our tests it moved some heavy elements' by next to nothing, and Bi's in Bi₂Se₃ by over half.", "In our tests on five metals of lanthanides with 4f in the core, each relaxed in both codes, our DFT code's and VASP's gradients at atoms other than the lanthanide and Pt differed by up to a quarter, and small ones and their asymmetries by more.", "The remaining notes are on the crystal's structure and ground state.", "Tb is calculated as trivalent, with its 4f electrons held in the core, so their moment and levels are left out. Its PAW file is pslibrary's, regenerated with an added f projector that was set by agreement with VASP.", "The ground state's values with spin–orbit coupling are our DFT code's without it, plus the changes that VASP finds in r²SCAN, since our DFT code can't add it with our PAW files that hold 4f electrons in the core."], "caution": "Some of these results are doubtful; see the notes after them.", "structure": {"cell": {"a": 4.063, "c": 9.941}, "sites": [["Tb", "2a", 0, 0, 0], ["Ir", "4d", 0, 0.5, 0.25], ["Si", "4e", 0, 0, 0.3777]], "relaxed_in": "r²SCAN", "starting_structure": "a measured one from the Crystallography Open Database"}, "values": {"sites": null}, "ground_state": {"method": "r²SCAN", "program": "our DFT code", "energy_above_hull_meV_per_atom": 0, "magnetic_order_without_4f_moments": "none"}, "notes_on_the_results": {"notes": ["The gradients are for atoms at rest. Vzz is the tensor's principal value of largest size, in 10²¹ V/m², and η its asymmetry. C_Q is the size of eQVzz/h, for ¹⁹¹Ir, which has spin 3/2 and Q = +816 mb (Stone, IAEA, INDC(NDS)-0833, 2021). None is given as a value, since a gradient at Ir didn't settle.", "The gradient at Ir didn't settle, since its Vzz of about −0.34 changes by 0.14 on a coarser mesh of k-points.", "Vzz at other sites: Tb −8.30, Si +0.38. Vzz at Tb is unsure, since the 4f electrons are frozen as a round shell, which leaves out their own gradient.", "At another element's site that isn't called unsure, a coarser mesh of k-points may change the gradient by up to a quarter, or by 0.04 × 10²¹ V/m² where it is small.", "The remaining notes are on the crystal's structure and ground state.", "Learned potentials relaxed some other structures of this formula and put them higher, and DFT didn't calculate them, so one may still be lower."]}, "run_times": {"this_property": ["Our DFT code, r²SCAN single point with electric field gradients, 2 runs (5 atoms, 800 eV cutoff): 27 s (2,304 k-points) and 45 s (4,800 k-points) on 4 vCPUs (AMD EPYC)."]}}